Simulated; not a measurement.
{"formula": "Ca4C3S", "space_group": "R3m", "property": "one free layer's structure and bands, and the energy to peel it off the crystal", "method": {"name": "r²SCAN+rVV10", "program": "dft", "known_error": "In our tests its exfoliation energies lay within the wide scatter of measurements for three crystals and 35% under the one measurement for a fourth, and of gapless layers only graphene has been compared, whose work function it put 0.3 eV too low."}, "notes": ["The layer is polar, so its work functions are for its lower face and then its upper one, by the heights in its structure.", "The layer's values leave out spin–orbit coupling.", "The layer was relaxed with about 14 Å of vacuum between its images, keeping its symmetry, and wasn't tested for distortions or unstable vibrations. Its cell is converged to about 0.3% by its stress, with any steps made between relaxations in fixed cells.", "The space group and the ground state are the bulk crystal's, as are the sizes of the errors in the later notes, though their warnings about the method hold for the layer too."], "caution": "Some of these results are doubtful; see the notes after them.", "values": {"exfoliation_energy_meV_per_Å2": 88.9, "exfoliation_energy_meV_per_atom": 155, "exfoliation_energy_from_a_better_stacking_meV_per_Å2": 89.9, "layer_band_gap_eV": 0.0, "layer_states_at_fermi_level_per_eV_per_atom": 0.62, "layer_work_function_eV": [3.88, 3.84], "layer_step_in_vacuum_level_eV": 0.04, "layer_magnetic_order": "none", "layer_thickness_between_outermost_nuclei_Å": 8.73, "layer_strain_when_freed_percent": -0.2, "layer_spacing_in_the_crystal_Å": 12.21, "shortest_contact_between_layers_Å": 4.1}, "structure": {"free_layer": {"layer_group_in_its_standard_setting": "p3m1", "cell": {"a": 4.004, "b": 4.004, "gamma": 120.0}, "columns": ["element", "x", "y", "height_Å"], "atoms": [["Ca", 0.0, 0.0, -4.364], ["Ca", 0.3333, 0.6667, -1.066], ["Ca", 0.6667, 0.3333, 1.667], ["Ca", 0.3333, 0.6667, 4.364], ["C", 0.0, 0.0, 0.374], ["C", 0.0, 0.0, 1.707], ["C", 0.0, 0.0, 3.049], ["S", 0.6667, 0.3333, -2.788]], "relaxed_in": "r²SCAN+rVV10"}, "bulk_crystal": {"cell": {"a": 4.012, "c": 36.623}, "sites": [["Ca", "3a", 0, 0, 0], ["Ca", "3a", 0, 0, 0.1512], ["Ca", "3a", 0, 0, 0.4092], ["Ca", "3a", 0, 0, 0.5768], ["C", "3a", 0, 0, 0.706], ["C", "3a", 0, 0, 0.7423], ["C", "3a", 0, 0, 0.7788], ["S", "3a", 0, 0, 0.2867]], "relaxed_in": "r²SCAN+rVV10", "starting_structure": "a calculated one from the Open Quantum Materials Database"}}, "ground_state": {"method": "r²SCAN+rVV10", "program": "dft", "energy_above_hull_meV_per_atom": 101, "magnetic_order": "none"}, "notes_on_the_results": {"notes": ["Those differ slightly, which adds to the error of any difference between the runs, and can by itself fail a check.", "By an estimate from runs of rigid layers, the crystal would gain 1.0 meV/Å² by sliding its layers to another stacking.", "The shortest contact between the crystal's layers is Ca–Ca, which may be partly a chemical bond, unlike those in the van der Waals crystals of our tests."]}, "run_times": {"this_property": ["r²SCAN+rVV10 single point, 4 runs (8 atoms, 1,176 k-points): 9 to 32 s each on 16 vCPUs (AMD EPYC), summing to 78 s.", "r²SCAN+rVV10 single point, 2 runs (8 atoms, 196 k-points, cell with vacuum): 33 to 36 s each on 4 vCPUs (AMD EPYC).", "r²SCAN+rVV10 relaxation in a fixed cell, 3 runs (8 atoms, 196 k-points, cell with vacuum): from 40 s (4 steps) to 90 s (7 steps) on 16 vCPUs (AMD EPYC), summing to 2.9 min.", "r²SCAN+rVV10 single point with band energies (8 atoms, 196 k-points, bands at 104 k-points, cell with vacuum): 22 s on 16 vCPUs (AMD EPYC).", "Together these used 77 vCPU-minutes."]}}